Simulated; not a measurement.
{"formula": "Rb3Pa2S5Br2", "space_group": "I4/mmm", "property": "band gap", "method": {"name": "HSE06, without phonons or spin–orbit coupling", "program": "dft", "known_error": "In our tests HSE06 left no gap in two magnets that are measured to have one of about 1 eV or more."}, "notes": ["The calculation keeps the crystal's symmetry, so it could miss a gap that needs orbitals or charges to order, or atoms to pair.", "The remaining notes are on the crystal's structure and ground state.", "Few compounds of Pa have been made, so a missing competing phase is likelier than usual.", "A partly filled 5f shell has several states in r²SCAN, and a calculation can end in one that is up to 0.1 eV per atom above the lowest, with another gap and another ranking of the magnetic orders.", "r²SCAN puts the filled 5f levels of protactinium too high and the empty ones too low, which can close a gap.", "r²SCAN+rVV10 can give a metal moments that are too large, or that the real one lacks, and can choose the wrong order."], "caution": "The crystal's structure or ground state is in some doubt; see the notes after the results.", "values": {"band_gap_eV": 0.0, "sizes_of_the_largest_moments_within_atomic_spheres_μB": {"Pa": 0.47}}, "structure": {"cell": {"a": 5.267, "c": 27.843}, "sites": [["Rb", "2a", 0, 0, 0], ["Rb", "4e", 0, 0, 0.1779], ["Pa", "4e", 0, 0, 0.4061], ["S", "2b", 0, 0, 0.5], ["S", "8g", 0, 0.5, 0.097], ["Br", "4e", 0, 0, 0.3008]], "relaxed_in": "r²SCAN+rVV10", "starting_structure": "a calculated one from the Alexandria database"}, "ground_state": {"method": "r²SCAN+rVV10", "program": "dft", "energy_above_hull_meV_per_atom": 70, "band_gap_eV": 0.0, "band_gap_with_spin_orbit_eV": 0.0, "magnetic_order": "antiferromagnetic", "kind_of_order_is_decided_in_this_method": false}, "notes_on_the_results": {"notes": ["The remaining notes are on the crystal's structure and ground state.", "The ground state's moments on protactinium are the spins alone, without the orbital moments that spin–orbit coupling brings. The real moments on protactinium, and their order, may be quite different, or they may vanish.", "The magnetic order is undecided, since the lowest states are too close to rank with confidence.", "Spin–orbit coupling takes the ground state's density of states at the Fermi level from 0.40 to 0.54 per eV per atom."]}, "run_times": {"this_property": ["HSE06 single point with band energies (12 atoms, 49 k-points, bands at 5 k-points, spin-polarised): 5.9 min on 16 vCPUs (AMD EPYC).", "HSE06 single point with band energies (12 atoms, 49 k-points, bands at 5 k-points, spin-polarised): 34 min on 32 vCPUs (Intel Xeon).", "PBEsol+U single point, 5 runs (12 atoms, 9 k-points, spin-polarised): 20 to 58 s each on 4 vCPUs (Intel Xeon), summing to 3.0 min.", "PBEsol+U search for the lowest filling of the orbitals (12 atoms, 9 k-points, spin-polarised, light settings): 3.6 min on 4 vCPUs (Intel Xeon).", "Together these used 20 vCPU-hours."]}}